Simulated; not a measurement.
{"formula": "NiI2", "space_group": "R-3m", "property": "relaxed structure and ground state", "method": {"name": "BLYP", "program": "dft", "in_general": "The crystal is relaxed with density functional theory in a plane-wave PAW code, using BLYP, a GGA functional, with spin. DFT starts from a learned potential's guess (PET-MAD or PET-OMat) where that lies near the starting structure, and from the starting structure too where the guess goes far. A few collinear magnetic orders are tried wherever a moment survives, and the relaxation keeps the starting symmetry unless such an order lowers it. All this is at 0 K, for perfectly ordered crystals, without zero-point energy, spin–orbit coupling, a Hubbard U or long-range dispersion forces.", "caveats": ["Spin–orbit coupling, which is left out, may narrow this gap. In our tests on 207 iodides, pooled over methods from PBE and r²SCAN to hybrids and G₀W₀, it took 0.2 eV off the gap in the median, and up to 0.5."]}, "caution": "Some of these results are doubtful; see the notes after them.", "structure": {"cell": {"a": 4.089, "c": 35.332}, "sites": [["Ni", "3a", 0, 0, 0], ["I", "6c", 0, 0, 0.2896]], "relaxed_in": "BLYP", "starting_structure": "a calculated one from the Materials Project", "before_relaxation": {"space_group": "R-3m", "cell": {"a": 3.955, "c": 21.024}, "sites": [["Ni", "3a", 0, 0, 0], ["I", "6c", 0, 0, 0.2605]]}}, "values": {"volume_Å3_per_atom": 56.85, "density_g_per_cm3": 3.04, "formation_energy_eV_per_atom": -0.13, "band_gap_eV": 0.52, "least_direct_gap_eV": 1.17, "magnetic_order": "ferromagnetic", "net_spin_moment_μB_per_formula_unit": 2.0, "largest_atomic_spin_moment_μB": 1.3}, "notes_on_the_results": {"notes": ["Relaxed NiI₂: space group R-3m, 3 atoms in the primitive cell, 56.85 Å³ per atom, 3.04 g/cm³", "Neighbours: Ni has 6 I at 2.82 Å [NiI₆ octahedron]. I has 3 Ni at 2.82 Å.", "The strongest bonds, judged by their lengths, form layers.", "DFT ends in this structure from a learned potential's guess, which lay near the starting structure.", "Formation energy: −0.130 eV per atom, from ferromagnetic fcc Ni (space group Fm-3m) and solid I₂ (space group Cmce).", "Magnetism: undecided, since the lowest states are too close to rank with confidence. One has opposed spins and no net moment, and the results here are for another, which is ferromagnetic, with a net moment of 2.00 μB per formula unit (μ₀M = 0.137 T). The moments within atomic spheres, whose radii are about 0.4 of each atom's shortest bond and so grow with it, are Ni 1.30, I 0.23 μB.", "This is the lowest state found from 11 collinear starts. On the structure relaxed from parallel spins, rougher runs with fewer k-points give the states these energies in meV per Ni, by the share of Ni–Ni pairs that are opposed: none at 4.09 Å, none at 7.08 Å and all at 12.01 Å, 0.0; none at 4.09 Å, none at 7.08 Å and half at 12.01 Å, 0.0; parallel, 0; 2/3 at 4.09 Å, 1/3 at 7.08 Å and 2/3 at 12.01 Å, +4.2. With each relaxed and with the full k-points, the best other state lies within 0.1 meV per Ni of it. The list leaves out further states, from +27 up.", "By our own fit to the orders' energies, the couplings compete. So a non-collinear order, which this search leaves out, is likely to be lower.", "Band gap (BLYP): 0.52 eV, from the top of the valence bands at the zone-boundary point k = (0, 0, 1.5) in the majority spin to the bottom of the conduction bands at a point near k = (0, 0.23, 1.5) in the other. The least direct gap within one spin is 1.17 eV, at a point near k = (0.19, 0, 0.83). Spin–orbit coupling, which is left out, may narrow this gap. In our tests on 207 iodides, pooled over methods from PBE and r²SCAN to hybrids and G₀W₀, it took 0.2 eV off the gap in the median, and up to 0.5. Here k is in the reciprocal axes of the conventional cell."], "on_the_method": {"caveats": ["Its layers, chains or molecules are all but unbound in this functional, so its volume probably depends on where the relaxation stopped."]}}, "run_times": {"this_calculation": ["BLYP single point, 17 runs: from 2 s (3 atoms, 100 k-points, light settings) to 20 s (12 atoms, 49 k-points, spin-polarised, cell with vacuum, light settings) on 4 vCPUs, summing to 2.8 min.", "BLYP relaxation, unconverged (3 atoms, 242 k-points, spin-polarised, 30 steps): 1.9 min on 4 vCPUs (AMD EPYC).", "BLYP relaxation, 2 runs (3 atoms, spin-polarised): 7 s (98 k-points, cell with vacuum, 2 steps) and 59 s (338 k-points, 4 steps) on 4 vCPUs (AMD EPYC).", "BLYP relaxation (6 atoms, 169 k-points, spin-polarised, 4 steps): 21 s on 16 vCPUs (Intel Xeon).", "BLYP single point with band energies, 2 runs (3 atoms, 338 k-points, spin-polarised): 11 s (bands at 15 k-points) and 39 s (bands at 90 k-points) on 4 vCPUs (AMD EPYC).", "Together these used 32 vCPU-minutes."]}}